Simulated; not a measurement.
{"formula": "BeSiP2", "space_group": "I-42d", "property": "Seebeck coefficient against doping and temperature", "of": {"carriers": "electrons"}, "method": {"name": "Boltzmann equation at a constant relaxation time, on HSE06's bands with spin–orbit coupling, as our own script fitted them to its levels and r²SCAN's", "program": "The DFT code and BoltzTraP2 26.3.1"}, "notes": ["BoltzTraP2 interpolated the bands from 354 k-points that symmetry leaves distinct, and misses further points near the edges by about 2 meV.", "Each mass is that of one parabolic band with as many electrons and the same conductivity or Seebeck coefficient.", "The values without an axis are for grains of all orientations side by side.", "While one sign of carrier conducts, the coefficient depends on how the relaxation time changes with energy, and not on its length. The second set of values has scattering in proportion to the density of states, which in doped crystals missed measurements by more, nearly always falling short, and sometimes had the wrong sign.", "The highest power factor is sought among the dopings of 10¹⁷ to 10²¹ per cm³ that give the coefficient the carriers' own sign, and leave the Fermi level within 0.5 eV of the gap.", "Doping only moves the Fermi level in the static crystal's bands, which is crude at 10²¹ per cm³. Phonon drag and polarons are left out, and whether the crystal can be so doped or so heated isn't calculated.", "The remaining notes are on the crystal's structure and ground state.", "The gap in r²SCAN is typically 20 to 30% too narrow, by our tests."], "caution": "Some of these results are doubtful; see the notes after them.", "values": {"net_doping_per_cm3": [1e+18, 1e+19, 1e+20, 1e+21], "seebeck_coefficient_microvolt_per_K": {"300 K": [-492, -295, -118, -34], "600 K": [-578, -381, -192, -66], "900 K": [-634, -437, -245, -97]}, "seebeck_coefficient_with_scattering_by_density_of_states_microvolt_per_K": {"300 K": [-441, -250, -85, -9], "600 K": [-529, -332, -146, -28], "900 K": [-579, -381, -190, -49]}, "seebeck_coefficient_by_axis_microvolt_per_K": {"a": {"300 K": [-490, -294, -119, -37], "600 K": [-581, -383, -196, -71], "900 K": [-639, -442, -250, -102]}, "c": {"300 K": [-494, -297, -115, -27], "600 K": [-573, -376, -185, -56], "900 K": [-625, -427, -234, -85]}}, "conductivity_over_relaxation_time_1e18_per_ohm_m_s": {"300 K": [0.083, 0.83, 7.9, 62], "600 K": [0.077, 0.77, 7.4, 61], "900 K": [0.072, 0.72, 7.0, 60]}, "conductivity_over_relaxation_time_by_axis_1e18_per_ohm_m_s": {"a": {"300 K": [0.081, 0.8, 7.6, 64], "600 K": [0.075, 0.75, 7.3, 64], "900 K": [0.071, 0.71, 7.0, 63]}, "c": {"300 K": [0.088, 0.88, 8.5, 57], "600 K": [0.081, 0.81, 7.7, 55], "900 K": [0.073, 0.73, 7.0, 53]}}, "undoped_seebeck_coefficient_microvolt_per_K": {"900 K": -110}, "undoped_seebeck_coefficient_with_scattering_by_density_of_states_microvolt_per_K": {"900 K": -418}, "undoped_seebeck_coefficient_by_axis_microvolt_per_K": {"a": {"900 K": -104}, "c": {"900 K": -122}}, "undoped_conductivity_over_relaxation_time_1e18_per_ohm_m_s": {"900 K": 0.00014}, "undoped_conductivity_over_relaxation_time_by_axis_1e18_per_ohm_m_s": {"a": {"900 K": 0.00014}, "c": {"900 K": 0.00014}}, "undoped_carriers_of_each_sign_per_cm3": {"900 K": 1100000000000000.0}, "fermi_level_above_the_conduction_band_bottom_eV": {"300 K": [-0.08, -0.02, 0.07, 0.33], "600 K": [-0.22, -0.1, 0.04, 0.32], "900 K": [-0.38, -0.2, 0.0, 0.31]}, "conductivity_mass_in_electron_masses": {"300 K": [0.34, 0.34, 0.36, 0.46], "600 K": [0.37, 0.37, 0.38, 0.46], "900 K": [0.39, 0.39, 0.4, 0.47]}, "seebeck_mass_in_electron_masses": {"300 K": [0.99, 0.98, 0.95, 1.1], "600 K": [0.96, 0.96, 0.97, 1.1], "900 K": [0.99, 1.0, 1.0, 1.2]}, "highest_power_factor_over_relaxation_time_1e10_W_per_m_K2_s": {"300 K": 11, "600 K": 29, "900 K": 57}, "doping_at_that_power_factor_per_cm3": {"300 K": 6e+19, "600 K": 2e+20, "900 K": 8e+20}, "seebeck_coefficient_at_that_power_factor_microvolt_per_K": {"300 K": -149, "600 K": -138, "900 K": -108}, "gap_of_these_bands_eV": 1.85}, "structure": {"cell": {"a": 5.117, "c": 10.201}, "sites": [["Be", "4a", 0, 0, 0], ["Si", "4b", 0, 0, 0.5], ["P", "8d", 0.2367, 0.25, 0.125]], "relaxed_in": "r²SCAN", "starting_structure": "a calculated one from the Alexandria database"}, "ground_state": {"method": "r²SCAN", "program": "dft", "energy_above_hull_meV_per_atom": 0, "magnetic_order": "none"}, "notes_on_the_results": {"notes": ["The bands are r²SCAN's, corrected by a fit to HSE06's own levels at 60 k-points. Near the edges the fit misses a point that is left out of it by about 1 meV, on average.", "The bands have a gap of 1.85 eV, against a gap of 1.45 eV in r²SCAN with spin–orbit coupling.", "Within 0.3 eV of their bottom, the conduction bands have minima at Γ (one valley) and at the zone-boundary point k = (0, 0, 1) (one valley, shared by 2 bands, 0.01 eV higher). Here k is in the reciprocal axes of the conventional cell. Valleys with a barrier of under 15 meV between them count as one.", "The undoped values hang on the gap, and the coefficient above all on the assumption that electrons and holes have the same relaxation time. At 900 K they hold only for a perfect crystal, since a real one's defects can outnumber so few carriers. At 900 K the coefficient can be tens of μV/K off, since the sums count no state over 18 kT from the Fermi level. At 300 and 600 K the gap is too wide for the sums to give them."], "on_the_method": {"known_error": "In our only tests with gaps over 1 eV in r²SCAN, on three oxides and TiCoSb, whose gaps reach 2.2 eV, it fell short of all 14 measured coefficients, typically by a third."}}, "run_times": {"this_property": ["r²SCAN+SOC single point with band energies, 4 runs (8 atoms, 75 k-points): from 9 s (bands at 38 k-points) to 22 s (bands at 196 k-points) on 16 vCPUs (AMD EPYC), summing to 59 s.", "r²SCAN+SOC single point with band energies (8 atoms, 75 k-points, bands at 12 k-points): 12 s on 4 vCPUs (AMD EPYC).", "Gaussian-process model of a hybrid's correction to the bands, 3 runs: 1 to 3 s each on 4 vCPUs, summing to 6 s.", "HSE06+SOC single point with band energies, 2 runs (8 atoms, 75 k-points, light settings): 67 s (bands at 20 k-points) and 83 s (bands at 28 k-points) on 16 vCPUs (AMD EPYC).", "BoltzTraP2, band interpolation and Boltzmann transport (8 atoms, 14 bands, 354 irreducible k-points): 18 s on 4 vCPUs (Intel Xeon).", "BoltzTraP2, band interpolation and search for valleys (8 atoms, 14 bands, 354 irreducible k-points): 23 s on 4 vCPUs (Intel Xeon).", "Together these used 60 vCPU-minutes."]}}